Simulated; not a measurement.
{"formula": "Rb2Ni(SeO4)2·6H2O", "space_group": "P2_1/c", "property": "orbital make-up of the electronic states", "method": {"name": "r²SCAN+U (U = 2.4 eV on Ni), with Löwdin's projections of the states", "program": "our DFT code", "known_error": "In our tests on eleven compounds of Cr to Ni, VASP's U, which acts on other orbitals than our DFT code's, gave the d states 1 to 9 points more of the valence edge, in one made the lowest empty state another band's, and moved the d states' centre up by up to 0.4 eV and the anion's p down by up to 0.6 in the five where those were compared, while another choice of orbitals often changes a share by 10 to 60% of itself."}, "notes": ["Our DFT code projects the states on free atoms' orbitals, made orthogonal by Löwdin's method, and our own script averages over energy, so counts and shares are approximate.", "A shell's centre is the mean energy of the middle 80% of its filled states, over all its element's atoms, and its marks are the means around their 10% and 90% points. Its count includes its share of the bonds, so a formally empty shell has one too.", "What a shell has below the lowest energy that is counted, as in the 2s bands of N, O and F, is left out, so its count can be short.", "Energies are from the valence-band top, and states are counted down to −12 eV, or −17 for Rb 4p. A shell may have gaps between its marks, so its centre is a mean and needn't be a level. Weight in a distant band can pull a mark far out, and the centre too.", "The U lowers the filled states of the shell that it acts on and raises the empty ones, so these figures depend on its size.", "The shares of the highest filled and the lowest empty state are means over any states that are degenerate with them. Those within 0.3 eV can differ, since a flatter band nearby can outweigh that state.", "These states are calculated without spin–orbit coupling, which would split Rb 4p and Se 4p.", "The remaining notes are on the crystal's structure and ground state.", "In our tests on oxides of divalent Mn or Ni, the gap in r²SCAN with a U was mostly too narrow, by up to 1.8 eV.", "r²SCAN+U can choose the wrong magnetic order, or give one to a crystal that really has none."], "caution": "Some of these results are doubtful; see the notes after them.", "structure": {"cell": {"a": 6.348, "b": 12.548, "c": 9.255, "beta": 105.22}, "sites": [["Rb", "4e", 0.343, 0.1553, 0.6359], ["Ni", "2a", 0, 0, 0], ["H", "4e", 0.0018, 0.6821, 0.6432], ["H", "4e", 0.0715, 0.5932, 0.7659], ["H", "4e", 0.0911, 0.1246, 0.2401], ["H", "4e", 0.3121, 0.0883, 0.2051], ["H", "4e", 0.3355, 0.5543, 0.4052], ["H", "4e", 0.3227, 0.6379, 0.5269], ["Se", "4e", 0.2693, 0.6369, 0.0945], ["O", "4e", 0.0269, 0.1078, 0.8339], ["O", "4e", 0.0378, 0.6802, 0.124], ["O", "4e", 0.1606, 0.1104, 0.1592], ["O", "4e", 0.2233, 0.5643, 0.9417], ["O", "4e", 0.294, 0.5625, 0.4995], ["O", "4e", 0.4029, 0.5627, 0.2364], ["O", "4e", 0.4252, 0.7395, 0.0811]], "relaxed_in": "r²SCAN+U (U = 2.4 eV on Ni)", "starting_structure": "a measured one from the Crystallography Open Database"}, "values": {"filled_shells": {"Rb 4p": {"electrons_per_atom": 6.0, "centre_eV": -8.45, "lower_mark_eV": -8.5, "upper_mark_eV": -8.3}, "Ni 3d": {"electrons_per_atom": 8.2, "centre_eV": -1.74, "lower_mark_eV": -4.7, "upper_mark_eV": -0.4}, "H 1s": {"electrons_per_atom": 0.4, "centre_eV": -6.95, "lower_mark_eV": -8.0, "upper_mark_eV": -4.1}, "Se 4p": {"electrons_per_atom": 1.4, "centre_eV": -5.2, "lower_mark_eV": -6.4, "upper_mark_eV": -3.9}, "O 2p": {"electrons_per_atom": 5.0, "centre_eV": -2.94, "lower_mark_eV": -7.0, "upper_mark_eV": -0.7}}, "shares_within_0.3_eV_of_the_valence_band_top_percent": {"O 2p": 66, "Ni 3d": 31, "the rest": 3}, "shares_within_0.3_eV_of_the_conduction_band_bottom_percent": {"O 2p": 24, "H 1s": 7, "the rest": 69}, "shares_of_the_highest_filled_state_percent": {"O 2p": 68, "Ni 3d": 29, "the rest": 3}, "shares_of_the_lowest_empty_state_percent": {"O 2p": 20, "H 1s": 7, "the rest": 73}, "other_spins_edge_below_the_valence_band_top_eV": 0.33, "other_spins_edge_above_the_conduction_band_bottom_eV": 0.01, "top_and_bottom_have_opposite_spins": false}, "ground_state": {"method": "r²SCAN+U", "program": "our DFT code", "energy_above_hull_meV_per_atom": 0, "magnetic_order": "ferromagnetic", "kind_of_order_is_decided_in_this_method": false}, "notes_on_the_results": {"notes": ["The highest energy at which Rb 4p holds most of the states is −8.31 eV, and the next band begins 0.65 eV above that.", "The rest of the states lies in shells that aren't named, such as most elements' outer s, or in no orbital, as between the atoms. At the conduction-band bottom it is so large that the named shells are a poor description. Most metals' empty p shells aren't projected on, so their neighbours' counts and shares take in part of that weight.", "The remaining notes are on the crystal's structure and ground state.", "The magnetic order is undecided, since the lowest states are too close to rank with confidence."]}, "run_times": {"this_property": ["Our DFT code, r²SCAN+U single point with density of states (62 atoms, 36 k-points, 315-point k-mesh for the density of states, spin-polarised): 5.0 min on 16 vCPUs (AMD EPYC)."]}}